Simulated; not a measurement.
{"formula": "Sr2ScZrAs4", "space_group": "P2/m", "property": "Bader charges", "method": {"name": "r²SCAN+rVV10, with Bader's analysis of the density", "program": "our DFT code", "known_error": "In our tests on over 100 crystals, our DFT code's and VASP's mean charges of an element differed by 0.01 e in the median, and by about 0.3 e at most, in perchlorates, where our DFT code's match a calculation with all the electrons."}, "notes": ["A Bader charge is not an oxidation state: in a salt it's usually smaller, and in an alloy it also counts how the atoms share the space.", "Our own script averages the atoms' charges, and gives any maximum of the density on a bond between two like atoms of a non-metal or metalloid to those atoms.", "Electrons between the atoms, as in an electride, count as an atom's unless the density has a maximum there."], "values": {"mean_charges_e": {"Sr": 1.39, "Sc": 1.68, "Zr": 1.83, "As": -1.57}, "mean_basin_volumes_Å3": {"Sr": 19.1, "Sc": 11.5, "Zr": 14.7, "As": 33.8}}, "structure": {"cell": {"a": 7.023, "b": 4.04, "c": 7.401, "beta": 108.3}, "sites": [["Sr", "1a", 0, 0, 0], ["Sr", "1e", 0.5, 0.5, 0], ["Sc", "1f", 0, 0.5, 0.5], ["Zr", "1g", 0.5, 0, 0.5], ["As", "2m", 0.2388, 0, 0.7104], ["As", "2n", 0.2645, 0.5, 0.2884]], "relaxed_in": "r²SCAN+rVV10", "starting_structure": "a calculated one from the Alexandria database"}, "ground_state": {"method": "r²SCAN+rVV10", "program": "our DFT code", "energy_above_hull_meV_per_atom": 60, "magnetic_order": "none"}, "run_times": {"this_property": ["Our DFT code, r²SCAN+rVV10 single point with Bader charges (8 atoms, 420 k-points): 23 s on 16 vCPUs (Intel Xeon)."]}}